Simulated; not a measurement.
{"formula": "In3Se4", "space_group": "R-3m", "property": "core-level shift in X-ray photoemission", "of": {"line": "Se 3d", "reference": "2H-NbSe₂, in space group 194"}, "method": {"name": "r²SCAN without spin–orbit coupling, with a core electron lifted to the Fermi level on one atom in a supercell of 112 atoms, and the valence electrons relaxed (ΔSCF). Our own script subtracts the reference crystal's result", "program": "VASP 6.6.1", "known_error": "In our tests on 43 lines of metals it missed the measured shifts by 0.3 eV on average, and Pd's and Pt's in intermetallics were about 0.6 too high."}, "notes": ["The sites of Se are numbered as the structure lists them, and a value without a site is the mean over its atoms.", "A positive shift is a higher binding energy than the reference's. The initial-state part is from the level's depth in the ground state, and the screening part is positive where the hole is screened less well than in the reference. Satellites, vibrations and surfaces are left out.", "The level's depth is from the crystal's own cell, and the screening part from two runs of the supercell with the same settings, with the hole and without. There the hole's atom is a species of its own, and the others may have softer PAW files.", "The reference was calculated at its measured structure."], "structure": {"cell": {"a": 3.997, "c": 38.235}, "sites": [["In", "3a", 0, 0, 0], ["In", "6c", 0, 0, 0.4264], ["Se", "6c", 0, 0, 0.1271], ["Se", "6c", 0, 0, 0.2906]], "relaxed_in": "r²SCAN+rVV10", "starting_structure": "a calculated one from the Materials Cloud three-dimensional crystals database, as copied in the data set Massive Atomic Diversity"}, "values": {"binding_energy_from_the_fermi_level_eV": 53.87, "binding_energy_shift_eV": 0.77, "initial_state_part_eV": 0.74, "screening_part_eV": 0.03, "binding_energy_from_the_fermi_level_by_site_eV": {"Se1": 53.68, "Se2": 54.06}, "binding_energy_shift_by_site_eV": {"Se1": 0.58, "Se2": 0.96}, "initial_state_part_by_site_eV": {"Se1": 0.5, "Se2": 0.98}, "screening_part_by_site_eV": {"Se1": 0.09, "Se2": -0.03}, "counted_from": "the Fermi level", "reference_counted_from": "the Fermi level"}, "ground_state": {"method": "r²SCAN+rVV10", "program": "our DFT code", "energy_above_hull_meV_per_atom": 11, "magnetic_order": "none"}, "run_times": {"this_property": ["VASP, r²SCAN ground state with its core levels, 2 runs: 56 s (6 atoms, 784 k-points) and 1.7 min (7 atoms, 675 k-points) on 16 vCPUs (AMD EPYC).", "VASP, r²SCAN ΔSCF core-level binding energy from a ground state and a core-hole run, 3 runs: from 11 min (54 atoms, 3×3×3 k-mesh) to 28 min (112 atoms, 2×2×2 k-mesh) on 16 vCPUs, summing to 63 min.", "Together these used 17 vCPU-hours.", "Its runs, timed or not, include those on its reference."]}}